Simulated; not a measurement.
{"formula": "Na2Sn(BO3)2", "space_group": "R-3", "property": "band gap", "method": {"name": "HSE06, without phonons or spin–orbit coupling, but for the values that name the coupling", "program": "dft", "known_error": "In our tests on crystals other than halides to which it gave 4 to 6 eV, HSE06 missed 14 measured band gaps by 0.4 eV on average, nearly always too narrow, and 28 edges of absorption by as much, either way."}, "notes": ["The change that spin–orbit coupling makes to the gap is from HSE06 made self-consistent with it.", "Coordinates of k are in the reciprocal axes of the conventional cell."], "structure": {"cell": {"a": 4.972, "c": 16.571}, "sites": [["Na", "6c", 0, 0, 0.1933], ["Sn", "3a", 0, 0, 0], ["B", "6c", 0, 0, 0.4056], ["O", "18f", 0.0313, 0.4239, 0.2581]], "relaxed_in": "r²SCAN", "starting_structure": "a calculated one, made by putting other elements into a structure from the Materials Project or the Crystallography Open Database and relaxing it with the learned potential PET-OMat"}, "values": {"band_gap_eV": 5.29, "gap_type": "indirect", "valence_top_at": "zone-boundary point k = (0, 0.5, 1)", "conduction_bottom_at": "Γ", "least_direct_gap_eV": 5.84, "least_direct_gap_at": "Γ", "band_gap_with_spin_orbit_eV": 5.29, "least_direct_gap_with_spin_orbit_eV": 5.84}, "ground_state": {"method": "r²SCAN", "program": "dft", "energy_above_hull_meV_per_atom": 0, "band_gap_eV": 4.15, "band_gap_with_spin_orbit_eV": 4.16, "magnetic_order": "none"}, "run_times": {"this_property": ["HSE06 single point with band energies (11 atoms, 50 k-points, bands at 2 k-points): 9 s on 16 vCPUs (AMD EPYC).", "HSE06 single point (11 atoms, 36 k-points): 6 s on 16 vCPUs (AMD EPYC).", "HSE06+SOC single point (11 atoms, 36 k-points): 25 s on 16 vCPUs (AMD EPYC).", "Together these used 11 vCPU-minutes."]}}